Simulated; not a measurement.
{"formula": "CaNi3(P2O7)2", "space_group": "P2_1/c", "property": "Raman spectrum", "method": {"name": "harmonic modes at Γ, from force constants by displacements in r²SCAN+U, and Raman tensors by perturbation theory in PBEsol, with Placzek's formula for a powder's areas at 532 nm and 300 K, off resonance", "program": "The DFT code, with our own scripts for the modes, their symmetries and their areas", "known_error": "In our tests on 11 magnets with a gap, ten of them with a U, half of 62 measured Raman lines were met within 1.2%, and nine in ten within 3.8%."}, "notes": ["Strongest means of largest area. Widths aren't calculated, and a narrow line may stand taller.", "At third order the DFT code takes a magnet only in a GGA without a U, whose gap is usually far too narrow, and the response may then be several times too large. So the lines' areas, the permittivity and any longitudinal frequency are unsettled, and nothing that rests on them counts as a value.", "Only a few kinds of bond are examined in naming a mode's motion, so it may also stretch others.", "Scattering by magnons is left out.", "The remaining notes are on the crystal's structure and ground state.", "In our tests on oxides of divalent Mn or Ni, the gap in r²SCAN with a U was mostly too narrow, by up to 1.8 eV.", "r²SCAN+U can choose the wrong magnetic order, or give one to a crystal that really has none."], "caution": "Some of these results are doubtful; see the notes after them.", "structure": {"cell": {"a": 7.323, "b": 7.58, "c": 9.396, "beta": 111.93}, "sites": [["Ca", "2a", 0, 0, 0], ["Ni", "2b", 0.5, 0, 0], ["Ni", "4e", 0.3154, 0.1272, 0.4751], ["P", "4e", 0.0968, 0.0663, 0.7029], ["P", "4e", 0.3802, 0.7049, 0.1915], ["O", "4e", 0.1093, 0.5262, 0.8054], ["O", "4e", 0.1212, 0.1934, 0.5873], ["O", "4e", 0.173, 0.623, 0.1749], ["O", "4e", 0.2269, 0.1196, 0.8693], ["O", "4e", 0.3307, 0.6212, 0.6065], ["O", "4e", 0.4713, 0.5765, 0.1125], ["O", "4e", 0.4903, 0.7133, 0.3643]], "relaxed_in": "r²SCAN+U (U = 2.4 eV on Ni)", "starting_structure": "a calculated one from the Materials Project"}, "values": {"lines_allowed_by_symmetry": 60, "strongest_line_cm-1": null, "strongest_line_percent_of_area": null, "strongest_line_efficiency_1e-9_per_cm_per_sr": null, "total_efficiency_1e-9_per_cm_per_sr": null, "lines": [{"frequency_cm-1": 108, "symmetry": "Ag", "area_percent_of_strongest": null, "kinetic_energy_and_motion": "O 75%, P 15%"}, {"frequency_cm-1": 144, "symmetry": "Bg", "area_percent_of_strongest": null, "kinetic_energy_and_motion": "O 50%, Ni 29%, P 22%"}, {"frequency_cm-1": 146, "symmetry": "Bg", "area_percent_of_strongest": null, "kinetic_energy_and_motion": "O 57%, Ni 22%, P 21%"}, {"frequency_cm-1": 147, "symmetry": "Ag", "area_percent_of_strongest": null, "kinetic_energy_and_motion": "O 50%, Ni 35%"}, {"frequency_cm-1": 161, "symmetry": "Ag", "area_percent_of_strongest": null, "kinetic_energy_and_motion": "O 63%, P 21%, Ni 17%"}, {"frequency_cm-1": 165, "symmetry": "Bg", "area_percent_of_strongest": null, "kinetic_energy_and_motion": "O 59%, P 21%, Ni 20%"}, {"frequency_cm-1": 177, "symmetry": "Ag", "area_percent_of_strongest": null, "kinetic_energy_and_motion": "Ni 46%, O 35%, P 19%"}, {"frequency_cm-1": 182, "symmetry": "Bg", "area_percent_of_strongest": null, "kinetic_energy_and_motion": "O 60%, Ni 24%, P 16%"}, {"frequency_cm-1": 191, "symmetry": "Ag", "area_percent_of_strongest": null, "kinetic_energy_and_motion": "O 42%, Ni 33%, P 25%"}, {"frequency_cm-1": 193, "symmetry": "Bg", "area_percent_of_strongest": null, "kinetic_energy_and_motion": "O 65%, Ni 24%"}, {"frequency_cm-1": 201, "symmetry": "Ag", "area_percent_of_strongest": null, "kinetic_energy_and_motion": "O 62%, Ni 20%, P 18%; turns P₂O₇ groups"}, {"frequency_cm-1": 210, "symmetry": "Bg", "area_percent_of_strongest": null, "kinetic_energy_and_motion": "Ni 52%, O 41%"}, {"frequency_cm-1": 226, "symmetry": "Ag", "area_percent_of_strongest": null, "kinetic_energy_and_motion": "O 58%, Ni 38%"}, {"frequency_cm-1": 231, "symmetry": "Bg", "area_percent_of_strongest": null, "kinetic_energy_and_motion": "O 48%, Ni 46%"}, {"frequency_cm-1": 233, "symmetry": "Ag", "area_percent_of_strongest": null, "kinetic_energy_and_motion": "O 79%, P 18%"}, {"frequency_cm-1": 249, "symmetry": "Bg", "area_percent_of_strongest": null, "kinetic_energy_and_motion": "O 77%, Ni 16%; bends P₂O₇ groups"}, {"frequency_cm-1": 251, "symmetry": "Ag", "area_percent_of_strongest": null, "kinetic_energy_and_motion": "O 67%, Ni 24%"}, {"frequency_cm-1": 254, "symmetry": "Bg", "area_percent_of_strongest": null, "kinetic_energy_and_motion": "O 69%, P 19%"}, {"frequency_cm-1": 258, "symmetry": "Bg", "area_percent_of_strongest": null, "kinetic_energy_and_motion": "O 58%, Ni 29%"}, {"frequency_cm-1": 264, "symmetry": "Ag", "area_percent_of_strongest": null, "kinetic_energy_and_motion": "O 73%, P 18%"}, {"frequency_cm-1": 273, "symmetry": "Bg", "area_percent_of_strongest": null, "kinetic_energy_and_motion": "O 72%, P 22%; shifts P₂O₇ groups"}, {"frequency_cm-1": 274, "symmetry": "Ag", "area_percent_of_strongest": null, "kinetic_energy_and_motion": "O 47%, Ni 45%; stretches Ni–O"}, {"frequency_cm-1": 294, "symmetry": "Bg", "area_percent_of_strongest": null, "kinetic_energy_and_motion": "O 80%; bends P₂O₇ groups"}, {"frequency_cm-1": 307, "symmetry": "Ag", "area_percent_of_strongest": null, "kinetic_energy_and_motion": "O 78%; bends P₂O₇ groups"}, {"frequency_cm-1": 378, "symmetry": "Ag", "area_percent_of_strongest": null, "kinetic_energy_and_motion": "O 94%; bends P₂O₇ groups"}, {"frequency_cm-1": 381, "symmetry": "Ag", "area_percent_of_strongest": null, "kinetic_energy_and_motion": "O 90%; bends P₂O₇ groups"}, {"frequency_cm-1": 384, "symmetry": "Bg", "area_percent_of_strongest": null, "kinetic_energy_and_motion": "O 87%; bends P₂O₇ groups"}, {"frequency_cm-1": 391, "symmetry": "Ag", "area_percent_of_strongest": null, "kinetic_energy_and_motion": "O 96%; bends P₂O₇ groups"}, {"frequency_cm-1": 396, "symmetry": "Bg", "area_percent_of_strongest": null, "kinetic_energy_and_motion": "O 88%; bends P₂O₇ groups"}, {"frequency_cm-1": 418, "symmetry": "Bg", "area_percent_of_strongest": null, "kinetic_energy_and_motion": "O 91%; bends P₂O₇ groups"}, {"frequency_cm-1": 459, "symmetry": "Bg", "area_percent_of_strongest": null, "kinetic_energy_and_motion": "O 84%, P 16%; bends P₂O₇ groups"}, {"frequency_cm-1": 470, "symmetry": "Ag", "area_percent_of_strongest": null, "kinetic_energy_and_motion": "O 90%; bends P₂O₇ groups"}, {"frequency_cm-1": 477, "symmetry": "Bg", "area_percent_of_strongest": null, "kinetic_energy_and_motion": "O 94%; bends P₂O₇ groups"}, {"frequency_cm-1": 492, "symmetry": "Ag", "area_percent_of_strongest": null, "kinetic_energy_and_motion": "O 87%; bends P₂O₇ groups"}, {"frequency_cm-1": 516, "symmetry": "Bg", "area_percent_of_strongest": null, "kinetic_energy_and_motion": "O 73%, P 25%; bends P₂O₇ groups"}, {"frequency_cm-1": 517, "symmetry": "Ag", "area_percent_of_strongest": null, "kinetic_energy_and_motion": "O 72%, P 26%; bends P₂O₇ groups"}, {"frequency_cm-1": 533, "symmetry": "Ag", "area_percent_of_strongest": null, "kinetic_energy_and_motion": "O 76%, P 24%; bends P₂O₇ groups"}, {"frequency_cm-1": 538, "symmetry": "Bg", "area_percent_of_strongest": null, "kinetic_energy_and_motion": "O 78%, P 21%; bends P₂O₇ groups"}, {"frequency_cm-1": 557, "symmetry": "Ag", "area_percent_of_strongest": null, "kinetic_energy_and_motion": "O 73%, P 27%; bends P₂O₇ groups"}, {"frequency_cm-1": 564, "symmetry": "Bg", "area_percent_of_strongest": null, "kinetic_energy_and_motion": "O 65%, P 34%; bends P₂O₇ groups"}, {"frequency_cm-1": 585, "symmetry": "Ag", "area_percent_of_strongest": null, "kinetic_energy_and_motion": "O 74%, P 25%; bends P₂O₇ groups"}, {"frequency_cm-1": 587, "symmetry": "Bg", "area_percent_of_strongest": null, "kinetic_energy_and_motion": "O 79%, P 20%; bends P₂O₇ groups"}, {"frequency_cm-1": 615, "symmetry": "Ag", "area_percent_of_strongest": null, "kinetic_energy_and_motion": "O 79%, P 20%; bends P₂O₇ groups"}, {"frequency_cm-1": 630, "symmetry": "Bg", "area_percent_of_strongest": null, "kinetic_energy_and_motion": "O 87%; bends P₂O₇ groups"}, {"frequency_cm-1": 740, "symmetry": "Ag", "area_percent_of_strongest": null, "kinetic_energy_and_motion": "P 52%, O 48%; stretches P–O symmetrically"}, {"frequency_cm-1": 752, "symmetry": "Bg", "area_percent_of_strongest": null, "kinetic_energy_and_motion": "O 50%, P 50%; stretches P–O symmetrically"}, {"frequency_cm-1": 932, "symmetry": "Ag", "area_percent_of_strongest": null, "kinetic_energy_and_motion": "O 82%, P 18%; stretches P–O"}, {"frequency_cm-1": 933, "symmetry": "Bg", "area_percent_of_strongest": null, "kinetic_energy_and_motion": "O 83%, P 17%; stretches P–O"}, {"frequency_cm-1": 1029, "symmetry": "Bg", "area_percent_of_strongest": null, "kinetic_energy_and_motion": "O 78%, P 22%; stretches P–O"}, {"frequency_cm-1": 1042, "symmetry": "Ag", "area_percent_of_strongest": null, "kinetic_energy_and_motion": "O 79%, P 20%; stretches P–O antisymmetrically"}, {"frequency_cm-1": 1049, "symmetry": "Bg", "area_percent_of_strongest": null, "kinetic_energy_and_motion": "O 92%; stretches P–O"}, {"frequency_cm-1": 1051, "symmetry": "Ag", "area_percent_of_strongest": null, "kinetic_energy_and_motion": "O 86%; stretches P–O"}, {"frequency_cm-1": 1054, "symmetry": "Ag", "area_percent_of_strongest": null, "kinetic_energy_and_motion": "O 69%, P 31%; stretches P–O"}, {"frequency_cm-1": 1067, "symmetry": "Bg", "area_percent_of_strongest": null, "kinetic_energy_and_motion": "O 64%, P 36%; stretches P–O antisymmetrically"}, {"frequency_cm-1": 1101, "symmetry": "Ag", "area_percent_of_strongest": null, "kinetic_energy_and_motion": "O 59%, P 41%; stretches P–O antisymmetrically"}, {"frequency_cm-1": 1131, "symmetry": "Ag", "area_percent_of_strongest": null, "kinetic_energy_and_motion": "O 60%, P 40%; stretches P–O antisymmetrically"}, {"frequency_cm-1": 1141, "symmetry": "Bg", "area_percent_of_strongest": null, "kinetic_energy_and_motion": "O 57%, P 43%; stretches P–O antisymmetrically"}, {"frequency_cm-1": 1145, "symmetry": "Ag", "area_percent_of_strongest": null, "kinetic_energy_and_motion": "O 56%, P 44%; stretches P–O antisymmetrically"}, {"frequency_cm-1": 1170, "symmetry": "Bg", "area_percent_of_strongest": null, "kinetic_energy_and_motion": "O 57%, P 43%; stretches P–O antisymmetrically"}, {"frequency_cm-1": 1219, "symmetry": "Bg", "area_percent_of_strongest": null, "kinetic_energy_and_motion": "O 57%, P 43%; stretches P–O antisymmetrically"}], "optical_modes_by_where_symmetry_allows_them": {"Raman": "30Ag + 30Bg", "infrared": "35Au + 34Bu"}, "mean_electronic_permittivity_in_PBEsol": null}, "ground_state": {"method": "r²SCAN+U", "program": "dft", "energy_above_hull_meV_per_atom": 0, "magnetic_order": "antiferromagnetic"}, "notes_on_the_results": {"notes": ["By the unsettled areas, the line of largest area, at 1054 cm⁻¹ and of symmetry Ag, has an efficiency of 67.3 × 10⁻⁹ per cm and steradian, and 9% of the area of all the lines. Together, they have 723 × 10⁻⁹ per cm and steradian.", "The line at 740 cm⁻¹ is 99% as strong as the strongest, so a small error could make them change places.", "In the vibration at 1054 cm⁻¹, with the largest move of an atom taken as 0.1 Å, the first-order changes of length include −0.08 to +0.14 Å for P–O (1.51 to 1.60 Å long, and changing most at 1.51), −0.06 to +0.02 Å for Ni–O (2.04 to 2.15 Å long, and changing most at 2.09) and −0.07 to 0.00 Å for Ca–O (2.43 to 2.68 Å long, and changing most at 2.51).", "For the three strongest lines by the unsettled areas, the sites with at least 15% of the kinetic energy are: O2 (29%), O1 (28%) and P1 (26%) in the Ag line at 1054 cm⁻¹; P2 (27%), P1 (25%) and O3 (21%) in the Ag line at 740 cm⁻¹; P1 (43%), O1 (30%) and O2 (25%) in the Ag line at 1145 cm⁻¹. An element's sites are numbered in the structure's order.", "With a least direct gap of only 1.34 eV in PBEsol, the Raman strengths are rough, and in our test a gap of 1.2 eV gave ZnO the wrong strongest line. They grow fast as a gap narrows, so any error in the gap shows in them, and a laser of 2.33 eV that is near the real gap, or above it, gives other strengths, by resonance.", "A separate calculation of its harmonic spectrum, by frozen waves, found no imaginary mode at its own wavevectors."]}, "run_times": {"this_property": ["r²SCAN+U finite-difference Γ-point phonons with their ground state (44 atoms, 24 k-points, spin-polarised): 58 min on 16 vCPUs (Intel Xeon).", "PBEsol single point, 2 runs (44 atoms, spin-polarised): 9 s (24 k-points) and 36 s (90 k-points) on 16 vCPUs (AMD EPYC).", "PBEsol DFPT Raman tensors and χ⁽²⁾ with their ground state (44 atoms, 36 k-points, 4×4×4 k-mesh for the field's response in a reduced basis, spin-polarised): 1.7 h on 32 vCPUs (Intel Xeon).", "PBEsol single point with band energies, 2 runs (44 atoms, 90 k-points, spin-polarised): 1.9 min (bands at 117 k-points) and 2.1 min (bands at 109 k-points) on 16 vCPUs (Intel Xeon).", "Together these used 71 vCPU-hours."]}}